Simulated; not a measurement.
{"material": "Fm-3m LaS(100) on Pmmn Cu₃Ge(001)", "family": "joints between two conductors", "design": {"substrate": "Cu3Ge", "film": "LaS", "fit": 1}, "method": "One abrupt interface between two stoichiometric slabs in vacuum, at 0 K, with the film strained to the substrate. Indices are on the axes of each space group's standard setting. Each crystal was relaxed beforehand in r²SCAN+rVV10 in VASP. The learned potential PET-MAD ranked its faces and endings, and with D3 chose the arrangement, and but for magnetic metals and some other magnets set the film's thinning and inner displacements and each slab's far face, which DFT holds as they are. r²SCAN+rVV10 in our DFT code (PAW, 480 eV, dipole correction) relaxed up to 6 Å on each side of the interface, and the same atoms of each slab alone, for up to three pairs of endings. The values are those of the pair with the highest work of separation less the cost of its two cuts, which is the potential's less what the bare slabs gain in DFT.", "check_against_measurements": {"summary": "The works were compared with published values for 30 pairs. The 6 pairs of solid elements, whose values rest on estimated surface energies, were 0.27 J/m² off (root mean square), but the 24 of a metal on a carbide, nitride or boride, mostly measured as liquid drops and then raised by 28% (the median by which the solid metals' calculated surface energies exceed their liquids' measured surface tensions), were 1.3 J/m² too high on average, and their differences hardly beat predicting none (1.15 against 1.26 J/m²). The work functions of 41 faces, nearly all of elements, were 0.31 eV off, and 0.11 eV too low on average. Works between other compounds, and the distance, are unchecked. About a fifth of the library was added after this comparison: most of its magnets, ordered alloys and semimetals, every crystal of over 24 atoms, and those with Pr, Nd or a noble gas.", "properties": {"work of separation": {"bar": "missed, with an error in a change of 1.18 J/m², against a bar of 0.45 and 1.44 for predicting no change", "least_change_taken_as_resolved": "1.45 J/m²"}, "contact potential": {"bar": "missed, with an error in a change of 0.41 eV, against a bar of 0.30 and 0.82 for predicting no change", "least_change_taken_as_resolved": "0.45 eV"}}}, "warnings": ["Nothing tests how far the two crystals would react in time, or whether this interface could be grown. Other faces, endings or oxygen contents can give very different values."], "substrate": {"formula": "Cu3Ge", "space_group": "Pmmn", "lattice_lengths_A": [4.158, 5.218, 4.519], "face": "(001)", "cells_in_the_ending": 1, "outer_planes_before_relaxing": "CuGe, Cu₂ at 0.8 Å, Cu₂ at 2.3 Å, CuGe at 3.0 Å", "on_the_relaxed_bare_face": "each element's outermost atom lies at a depth of 0.0 Å for Ge and 0.1 Å for Cu", "bare_work_function_eV": 4.69}, "film": {"formula": "LaS", "space_group": "Fm-3m", "lattice_lengths_A": [5.866, 5.866, 5.866], "face": "(100)", "cells_in_the_ending": 1, "outer_planes_before_relaxing": "LaS, LaS at 2.9 Å", "on_the_relaxed_bare_face": "each element's outermost atom lies at a depth of 0.0 Å for S and 0.3 Å for La", "note": "The lattice lengths are the unstrained crystal's, and the bare levels the strained film's.", "bare_work_function_eV": 2.02}, "fit": "5 cells of LaS(100) on 4 of Cu₃Ge(001), with [011] along [100], in 86.8 Å² and 136 atoms; the film is strained by +0.7% and +0.2% in the plane and +0.0% along its normal", "values": {"work_of_separation_J_per_m2": 1.81, "shortest_distance_across_A": 2.54, "contact_potential_eV": -2.67}, "standard_errors": {"work_of_separation_J_per_m2": 0.01, "contact_potential_eV": 0.04, "shortest_distance_across_A": 0.09}, "definitions": {"work_of_separation_J_per_m2": "The energy to part the interface into two relaxed slabs, with the film still strained.", "shortest_distance_across_A": "The shortest distance between an atom of the substrate and one of the film.", "contact_potential_eV": "The film's work function less the substrate's, on the bare faces that join.", "standard_errors": "Rough allowances for tied endings, a field in a slab, charge in r²SCAN's bands or a semimetal's gap on the k-mesh. They aren't statistical, and leave out the method's own error."}, "search": ["the learned potential PET-MAD, with D3's dispersion, relaxed 32 placings of 2 pairs of endings, and has a work of separation of 1.88 J/m² for this one", "Cu₃Ge ends, before relaxing and in one cell of its face, in CuGe, Cu₂ at 0.8 Å, Cu₂ at 2.3 Å, CuGe at 3.0 Å", "LaS ends, before relaxing and in one cell of its face, in LaS, LaS at 2.9 Å"], "other_endings": ["in the same DFT with Cu₃Ge ending in Cu₂, CuGe at 0.8 Å, CuGe at 2.3 Å, which ranks 0.10 J/m² behind: contact potential −2.58 eV and work of separation 1.79 J/m², with a bare work function of 4.60 eV for Cu₃Ge and S–Cu nearest across (its joined cell's furthest atom, of Cu, moved 0.30 Å)", "another pair of endings ties with the first, in this ranking or in the potential's alone, so its values could have come first"], "bonding": "shortest distance across 2.54 Å (S–Cu, the film's atom first); contacts within 1.17 times their covalent radii and 0.7 Å of both atoms' shortest: S–Cu 2.3 per nm² at 2.54–2.57 Å, La–Cu 16.1 per nm² at 3.06–3.63 Å, La–Ge 6.9 per nm² at 3.10–3.28 Å", "structure": {"cell_A": [[4.158, 0.0, 0.0], [0.0, 20.873, 0.0], [0.0, 0.0, 38.4]], "symbols": "Cu Ge Cu Cu Cu Cu Ge Cu Cu Ge Cu Cu Cu Cu Ge Cu Cu Ge Cu Cu Cu Cu Ge Cu Cu Ge Cu Cu Cu Cu Ge Cu Cu Ge Cu Cu Cu Cu Ge Cu Cu Ge Cu Cu Cu Cu Ge Cu Cu Ge Cu Cu Cu Cu Ge Cu Cu Ge Cu Cu Cu Cu Ge Cu Cu Ge Cu Cu Cu Cu Ge Cu Cu Ge Cu Cu Cu Cu Ge Cu Cu Ge Cu Cu Cu Cu Ge Cu Cu Ge Cu Cu Cu Cu Ge Cu La S La S La S La S La S La S La S La S La S La S La S La S La S La S La S La S La S La S La S La S", "substrate_atoms": 96, "positions_from_the_learned_potential_A": [[2.08, 2.61, 7.6], [2.08, 0.0, 7.51], [0.0, 1.28, 8.19], [4.16, 3.94, 8.19], [2.08, 1.28, 9.74], [2.08, 3.94, 9.74], [0.0, 2.61, 10.4], [4.16, 0.0, 10.44], [2.08, 2.61, 11.92], [2.08, 20.87, 12.0], [0.0, 1.3, 12.67], [0.0, 3.92, 12.67], [2.08, 1.31, 14.15], [2.08, 3.91, 14.15], [0.0, 2.61, 14.84], [4.16, 20.86, 14.91], [2.08, 2.6, 16.39], [2.08, 20.85, 16.39], [4.16, 1.27, 17.11], [4.15, 3.86, 17.12], [2.08, 1.26, 18.58], [2.08, 3.89, 18.77], [0.0, 2.56, 19.29], [0.0, 20.85, 19.47], [2.08, 7.83, 7.6], [2.08, 5.22, 7.51], [0.0, 6.5, 8.19], [4.16, 9.16, 8.19], [2.08, 6.5, 9.74], [2.08, 9.16, 9.74], [0.0, 7.83, 10.4], [4.16, 5.22, 10.44], [2.08, 7.83, 11.92], [2.08, 5.22, 12.0], [0.0, 6.52, 12.67], [0.0, 9.14, 12.67], [2.08, 6.53, 14.15], [2.08, 9.13, 14.15], [0.0, 7.83, 14.8], [4.16, 5.2, 14.91], [2.08, 7.83, 16.35], [2.08, 5.18, 16.47], [4.16, 6.55, 17.03], [0.0, 9.12, 17.03], [2.08, 6.55, 18.62], [2.08, 9.12, 18.61], [0.01, 7.83, 19.28], [4.16, 5.26, 19.22], [2.08, 13.05, 7.6], [2.08, 10.44, 7.51], [0.0, 11.72, 8.19], [4.16, 14.37, 8.19], [2.08, 11.72, 9.74], [2.08, 14.37, 9.74], [0.0, 13.05, 10.4], [4.16, 10.44, 10.44], [2.08, 13.05, 11.92], [2.08, 10.44, 12.0], [0.0, 11.73, 12.67], [0.0, 14.36, 12.67], [2.08, 11.75, 14.15], [2.08, 14.34, 14.15], [0.0, 13.05, 14.84], [4.16, 10.46, 14.91], [2.08, 13.05, 16.4], [2.08, 10.47, 16.46], [4.16, 11.78, 17.13], [4.15, 14.38, 17.11], [2.08, 11.76, 18.77], [2.08, 14.4, 18.59], [4.16, 13.1, 19.28], [4.16, 10.39, 19.25], [2.08, 18.26, 7.6], [2.08, 15.66, 7.51], [0.0, 16.94, 8.19], [4.16, 19.59, 8.19], [2.08, 16.94, 9.74], [2.08, 19.59, 9.74], [0.0, 18.27, 10.4], [4.16, 15.66, 10.44], [2.08, 18.26, 11.92], [2.08, 15.65, 12.0], [0.0, 16.95, 12.67], [0.0, 19.57, 12.67], [2.08, 16.97, 14.15], [2.08, 19.56, 14.15], [0.0, 18.26, 14.85], [4.16, 15.66, 14.91], [2.08, 18.26, 16.39], [2.08, 15.67, 16.38], [4.16, 16.95, 17.14], [4.15, 19.56, 17.14], [2.08, 16.94, 18.64], [2.08, 19.59, 18.66], [0.0, 18.26, 19.25], [0.0, 15.68, 19.49], [4.15, 20.28, 30.65], [2.08, 1.5, 30.89], [2.08, 1.49, 27.85], [4.15, 20.28, 27.85], [4.15, 20.29, 24.91], [2.07, 1.5, 24.82], [2.07, 1.63, 21.6], [4.15, 20.41, 22.01], [4.15, 16.11, 30.65], [2.08, 18.19, 30.89], [2.08, 18.19, 27.85], [4.15, 16.11, 27.85], [4.15, 16.1, 24.91], [2.07, 18.19, 24.77], [2.07, 18.2, 21.53], [4.15, 16.0, 22.0], [4.15, 11.93, 30.65], [2.08, 14.02, 30.89], [2.08, 14.02, 27.85], [4.15, 11.93, 27.85], [4.16, 11.93, 24.98], [2.07, 14.02, 24.81], [2.07, 13.88, 21.58], [4.15, 11.79, 22.19], [4.15, 7.76, 30.65], [2.08, 9.84, 30.89], [2.08, 9.84, 27.85], [4.15, 7.76, 27.85], [4.15, 7.76, 25.01], [2.07, 9.84, 24.84], [2.07, 9.79, 21.62], [4.14, 7.75, 22.22], [4.15, 3.58, 30.65], [2.08, 5.67, 30.89], [2.08, 5.67, 27.85], [4.15, 3.58, 27.85], [4.15, 3.59, 24.99], [2.07, 5.68, 24.84], [2.06, 5.71, 21.6], [4.14, 3.72, 22.2]], "relaxed_positions_A": [[2.08, 2.61, 7.6], [2.08, 0.0, 7.51], [0.0, 1.28, 8.19], [4.16, 3.94, 8.19], [2.08, 1.28, 9.74], [2.08, 3.94, 9.74], [0.0, 2.61, 10.4], [4.16, 0.0, 10.44], [2.08, 2.61, 11.92], [2.08, 20.87, 12.0], [0.0, 1.3, 12.67], [0.0, 3.92, 12.67], [2.08, 1.31, 14.15], [2.08, 3.91, 14.15], [-0.0, 2.61, 14.86], [4.16, 20.86, 14.91], [2.08, 2.6, 16.43], [2.08, 20.85, 16.41], [4.16, 1.26, 17.13], [4.16, 3.86, 17.14], [2.08, 1.24, 18.63], [2.08, 3.87, 18.81], [-0.0, 2.55, 19.3], [-0.0, 20.83, 19.54], [2.08, 7.83, 7.6], [2.08, 5.22, 7.51], [0.0, 6.5, 8.19], [4.16, 9.16, 8.19], [2.08, 6.5, 9.74], [2.08, 9.16, 9.74], [0.0, 7.83, 10.4], [4.16, 5.22, 10.44], [2.08, 7.83, 11.92], [2.08, 5.22, 12.0], [0.0, 6.52, 12.67], [0.0, 9.14, 12.67], [2.08, 6.53, 14.15], [2.08, 9.13, 14.15], [-0.0, 7.83, 14.83], [4.16, 5.2, 14.89], [2.08, 7.83, 16.4], [2.08, 5.18, 16.51], [4.16, 6.54, 17.05], [-0.0, 9.13, 17.04], [2.08, 6.55, 18.7], [2.08, 9.12, 18.68], [-0.0, 7.83, 19.3], [4.16, 5.24, 19.22], [2.08, 13.05, 7.6], [2.08, 10.44, 7.51], [0.0, 11.72, 8.19], [4.16, 14.37, 8.19], [2.08, 11.72, 9.74], [2.08, 14.37, 9.74], [0.0, 13.05, 10.4], [4.16, 10.44, 10.44], [2.08, 13.05, 11.92], [2.08, 10.44, 12.0], [0.0, 11.73, 12.67], [0.0, 14.36, 12.67], [2.08, 11.75, 14.15], [2.08, 14.34, 14.15], [-0.0, 13.05, 14.86], [4.16, 10.46, 14.89], [2.08, 13.05, 16.43], [2.08, 10.47, 16.5], [4.16, 11.79, 17.15], [4.16, 14.39, 17.14], [2.08, 11.77, 18.8], [2.08, 14.41, 18.63], [4.16, 13.1, 19.3], [4.16, 10.41, 19.25], [2.08, 18.26, 7.6], [2.08, 15.66, 7.51], [0.0, 16.94, 8.19], [4.16, 19.59, 8.19], [2.08, 16.94, 9.74], [2.08, 19.59, 9.74], [0.0, 18.27, 10.4], [4.16, 15.66, 10.44], [2.08, 18.26, 11.92], [2.08, 15.65, 12.0], [0.0, 16.95, 12.67], [0.0, 19.57, 12.67], [2.08, 16.97, 14.15], [2.08, 19.56, 14.15], [-0.0, 18.26, 14.87], [4.16, 15.66, 14.91], [2.08, 18.26, 16.43], [2.08, 15.67, 16.4], [4.16, 16.94, 17.17], [4.16, 19.58, 17.18], [2.08, 16.93, 18.68], [2.08, 19.59, 18.69], [-0.0, 18.25, 19.27], [-0.0, 15.68, 19.54], [4.15, 20.29, 30.67], [2.07, 1.5, 30.92], [2.08, 1.5, 27.88], [4.15, 20.29, 27.87], [4.15, 20.3, 24.96], [2.08, 1.51, 24.83], [2.08, 1.63, 21.66], [4.15, 20.42, 22.07], [4.15, 16.11, 30.67], [2.07, 18.2, 30.92], [2.08, 18.2, 27.88], [4.15, 16.11, 27.87], [4.15, 16.1, 24.96], [2.08, 18.2, 24.79], [2.08, 18.21, 21.56], [4.15, 16.01, 22.06], [4.15, 11.94, 30.67], [2.07, 14.03, 30.92], [2.08, 14.02, 27.88], [4.15, 11.94, 27.87], [4.15, 11.92, 25.03], [2.08, 14.01, 24.82], [2.08, 13.9, 21.64], [4.15, 11.8, 22.22], [4.15, 7.76, 30.67], [2.07, 9.85, 30.92], [2.08, 9.85, 27.88], [4.15, 7.76, 27.87], [4.15, 7.76, 25.05], [2.08, 9.84, 24.85], [2.08, 9.79, 21.7], [4.15, 7.76, 22.23], [4.15, 3.59, 30.67], [2.07, 5.68, 30.92], [2.08, 5.68, 27.88], [4.15, 3.59, 27.87], [4.15, 3.6, 25.03], [2.08, 5.69, 24.85], [2.08, 5.72, 21.69], [4.15, 3.71, 22.23]], "largest_force_eV_per_A": 0.014}, "run_times": ["structure search with the learned potential PET-MAD and D3 (136 atoms): 278 s on 16 vCPUs (AMD EPYC).", "r²SCAN+rVV10 relaxation of a slab in our DFT code, 5 runs (40 to 136 atoms): 54 to 596 s each on 16 vCPUs (AMD EPYC, Intel Xeon).", "r²SCAN+rVV10 single point of a slab in our DFT code, 5 runs (40 to 136 atoms): 33 to 451 s each on 16 vCPUs (AMD EPYC)."]}